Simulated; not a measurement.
{"formula": "BaNiTeO6", "space_group": "P312", "property": "spin–orbit splittings at the band edges", "method": {"name": "r²SCAN with spin–orbit coupling", "program": "dft", "known_error": "In our tests on 11 semiconductors with no atom heavier than tellurium, r²SCAN's split-off energies were typically 5% under the measured ones (in Carrier and Wei, arXiv:cond-mat/0403409), while its gaps are usually too narrow, and its spin splittings have had only one test against measurement (Sakano et al., arXiv:1205.3005)."}, "notes": ["The bands, and so the gap, were made self-consistent with spin–orbit coupling, with no atom moved.", "Coordinates of k are in the reciprocal axes of the conventional cell.", "The remaining notes are on the crystal's structure and ground state.", "In a compound of low-spin Fe, Co or Ni without moments, the gap in r²SCAN+U can be too wide as well as too narrow."], "values": {"r²SCAN_gap_without_the_coupling_eV": 1.63, "r²SCAN_gap_with_the_coupling_eV": 1.59, "valence_top_at": "near k = (0.67, −0.33, 0.04)", "conduction_bottom_at": "near k = (0.67, −0.33, 0.04)", "valence_spin_splitting_meV": 65, "conduction_spin_splitting_meV": 6}, "structure": {"cell": {"a": 5.041, "c": 5.86}, "sites": [["Ba", "1a", 0, 0, 0], ["Ni", "1d", "1/3", "2/3", 0.5], ["Te", "1f", "2/3", "1/3", 0.5], ["O", "6l", 0.0077, 0.3851, 0.6831]], "relaxed_in": "r²SCAN+U (U = 2.4 eV on Ni)", "starting_structure": "a calculated one from the Alexandria database"}, "ground_state": {"method": "r²SCAN+U", "program": "dft", "energy_above_hull_meV_per_atom": 14, "magnetic_order": "none"}, "notes_on_the_results": {"notes": ["Without the coupling, neither edge is a threefold level that lies clear of the other bands, so no split-off energy is given.", "Spins at the valence edge: the band's two branches lie 65 meV apart, with their spins along [0 0 1]. The edge is a valley away from the k-points at which time reversal makes them meet, so it has no linear coefficient. Of such points the band comes nearest to the edge at M, 130 meV lower, near which its branches part by 2αk, with α of 0.15 eV Å along [0 1 0] and next to nothing across it.", "Spins at the conduction edge: the band's two branches lie 5.7 meV apart. The edge is a valley away from the k-points at which time reversal makes them meet, so it has no linear coefficient. Of such points the band comes nearest to the edge at L, 199 meV higher, near which its branches part by 2αk, with α of 0.05 eV Å along [0 1 −1] and next to nothing across it."]}, "run_times": {"this_property": ["r²SCAN single point, 2 runs (9 atoms): 8 s (81 k-points) and 15 s (448 k-points) on 4 vCPUs (AMD EPYC).", "r²SCAN single point with band energies, 3 runs (9 atoms, 81 k-points): from 10 s (bands at 25 k-points) to 17 s (bands at 63 k-points) on 4 vCPUs (AMD EPYC), summing to 43 s.", "r²SCAN+SOC single point with band energies (9 atoms, 81 k-points, with a search for the band edges over many further k-points): 17 s on 16 vCPUs (AMD EPYC).", "Together these used 8.9 vCPU-minutes."]}}